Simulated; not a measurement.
{"formula": "Mg2V2O7", "space_group": "P-1", "property": "point defect", "of": {"defect": "Mg vacancy", "site": ["Mg", "2i", 0.012, 0.2896, 0.084]}, "method": {"name": "r²SCAN supercell at one k-point, searched from several starting structures in PBEsol, corrected for its size, and set against HSE06's band edges, with the energies of the states that are stable or nearly so from a larger supercell of 176 atoms", "program": "VASP 6.6.1, with our DFT code for the band edges and the permittivity, and pydefect 0.10.1 for the correction", "known_error": "This sort of defect wasn't checked systematically, but donors' levels deeper than 0.1 eV were 0.4 eV from measured ones on average, and anion vacancies' 0.6 eV; formation energies were 0.5 eV off for Schottky and Frenkel pairs, nearly all in halides, and a like calculation of neutral oxygen vacancies was 0.8 eV off; those tests had no larger supercell."}, "notes": ["The remaining notes are on the crystal's structure and ground state.", "A real form can lie above another if it is made at high pressure or temperature. DFT can also misrank two forms, as r²SCAN puts rutile above anatase, and hcp Co above bcc.", "In our tests on thirteen oxides of pentavalent V, the gap in r²SCAN was from 13% narrower than the measured one to 30% wider, and more often wider."], "caution": "Some of these results are doubtful; see the notes after them.", "values": {"host_band_gap_eV": 4.32, "stable_charges": null, "transition_levels": [{"charges": "+2/+1", "above_valence_band_eV": null, "below_conduction_band_eV": null}, {"charges": "+1/0", "above_valence_band_eV": null, "below_conduction_band_eV": null}, {"charges": "0/-2", "above_valence_band_eV": null, "below_conduction_band_eV": null}], "formation_energy_with_fermi_level_at_valence_band_top_eV": {"+3": null, "+2": 0.35, "+1": 2.08, "0": 3.83, "-2": 7.43}, "formation_energy_with_fermi_level_in_mid_gap_eV": 3.11, "growth_for_these_energies": {"favours_the_defect": "most", "chemical_potentials_from_elements_at_0_K_eV": {"Mg": -5.33}, "in_equilibrium_with": ["O₂ gas at 1000 K and 1 bar", "solid MgV₂O₆ (structure by analogy)"]}, "opposite_growth": {"chemical_potentials_from_elements_at_0_K_eV": {"Mg": -4.45}, "in_equilibrium_with": ["solid Mg₃V₂O₈ from the Materials Project", "solid V₉O₁₇"], "adds_to_formation_energy_eV": 0.88}, "unpaired_electrons": {"+2": 2, "+1": 1, "0": 0, "-2": 0}}, "structure": {"cell": {"a": 4.93, "b": 5.407, "c": 10.593, "alpha": 101.01, "beta": 102.38, "gamma": 98.56}, "sites": [["Mg", "2i", 0.012, 0.2896, 0.084], ["Mg", "2i", 0.0738, 0.2869, 0.5832], ["V", "2i", 0.3575, 0.2905, 0.8634], ["V", "2i", 0.4621, 0.1524, 0.3598], ["O", "2i", 0.1325, 0.4599, 0.7863], ["O", "2i", 0.1925, 0.0784, 0.933], ["O", "2i", 0.2095, 0.0543, 0.4379], ["O", "2i", 0.2642, 0.6147, 0.5402], ["O", "2i", 0.2929, 0.5813, 0.0449], ["O", "2i", 0.317, 0.2636, 0.2345], ["O", "2i", 0.3981, 0.1193, 0.7096]], "relaxed_in": "r²SCAN", "starting_structure": "a measured one from the Crystallography Open Database"}, "ground_state": {"method": "r²SCAN", "program": "our DFT code", "energy_above_hull_meV_per_atom": 9, "magnetic_order": "none"}, "notes_on_the_results": {"notes": ["Charges from +4 to −2 were calculated, in a supercell of 88 atoms whose images lie 10.5 Å apart. There, at one mean-value k-point, away from Γ, VASP relaxed 137 defect structures with PBEsol, and then, with r²SCAN, the best at each charge that the defect held. A relaxation stops, often at its first step in the second functional, once it is predicted to gain under 4 meV more in the first or 8 meV in the second, and that gain is counted. One that runs out of steps may have up to 50 meV left. The size correction (after Kumagai and Oba) uses a static permittivity of 7.6 to 18.7 by axis. Each of two sites of Mg had its own search through the charges. The numbers here are for the site Mg1, on which the defect costs least in r²SCAN, to within 0.1 eV, in mid-gap.", "Aligned by the mean electrostatic potential, HSE06's valence-band top lies 0.70 eV below r²SCAN's, and its conduction-band bottom 0.55 eV above r²SCAN's, whose gap is 3.07 eV with the supercell's settings. Unless it is said below, a deep level stays put while those edges move, so its depth changes by that edge's shift.", "With r²SCAN, VASP also relaxed the states that are stable or nearly so in a larger supercell, of 176 atoms whose images lie 13.2 Å apart, and corrected them likewise. That changed their energies by +0.42 eV at +3, +0.30 eV at +2, +0.28 eV at +1, +0.14 eV at 0, +0.10 eV at −1 with the hole trapped and +0.08 eV at −2. The results include those changes, while the structures, the relaxation that follows a capture and the energy of any state that wasn't run there are the first cell's. A still larger cell might move (+1/0) by up to as much again, either way.", "Not every state passed its checks in the larger supercell: at a charge of +4, not every run there finished and came to rest; at a charge of −1, the spin lay on other atoms there, or was shared otherwise among them (in the form without the hole trapped). So that cell gives no settled energy at a charge of +4 or −1. Any figure for those charges is only rough, and takes its change from the nearest states that passed, as +0.42 eV at +4 and +0.11 eV at −1. That leaves the list of stable charges and the levels (+2/+1), (+1/0) and (0/−2) unsettled.", "The structure changes from the first supercell to the larger, by about 0.3 Å at a charge of +3. So the energy at such a charge is that of the new form, while any structure that is described for it is the first cell's, which a larger crystal may not have.", "At so high a charge as +3, a cell of twice the volume isn't known to be more accurate than the first, so what rests on its change there is less sure.", "At a charge of −2, its 6 nearest O (at first 1.99 to 2.21 Å away) move by up to 0.3 Å outwards. At a charge of 0, one O atom nearby moves 1.1 Å, and then has 1 O at 1.43 Å, while one other O atom moves 1.0 Å towards the site. At a charge of +1, with one unpaired electron and 65% of the atoms' spin on one O, one O atom nearby moves 1.5 Å, and then has 1 O at 1.33 Å. At a charge of +2, with two unpaired electrons and 95% of the atoms' spin on two O, one O atom nearby moves 1.0 Å, and then has 1 O at 1.22 Å, while 2 other O atoms move 0.6 to 0.7 Å.", "At a charge of +4 and +2 at least one starting structure didn't settle, or rearranged the whole cell, and is left out. At a charge of 0 or above, the vacancy's holes can bond the anions around it in many ways. So further starting structures brought those anions together, or moved one towards the empty site. The most promising new structures, if any, were also relaxed in r²SCAN, and count where it finds them clearly lower. A still lower one isn't ruled out.", "On Mg2 it costs 0.06 eV more in mid-gap. Another site is within 0.1 eV of the cheapest somewhere in the gap, and its donor, acceptor and deepest levels may differ from the reported site's by over 0.25 eV, so the real crystal may have both sites' levels. So a lower state on another site may have been missed.", "With the Fermi level at the valence-band top, V on Mg's site and a distant vacancy of V together seem to cost less, so there this vacancy may turn into such a pair.", "These numbers aren't settled, and are only for information. The charges that came out stable are +2, +1, 0 and −2. A localised carrier's energy is from an orbital of the distorted cell without it, and moves with its band edge from r²SCAN to HSE06.", "O₂ is taken as no richer than at 1000 K and 1 bar, and all else is at 0 K. With the Fermi level less than 0.60 eV below the conduction-band bottom its energy is below zero, so it would form until it had pushed the Fermi level back.", "The charge +1 is stable by only 0.01 eV, which is within this method's error, so it may not be stable at all. Each charge's spin was chosen at a k-point that splits degenerate levels, and in PBEsol unless another came close there, so a higher one may be the true one. Only the nearest neighbours are listed, so longer bonds may be left out. An element's sites are numbered in the order in which the structure lists them. In such a compound of V, HSE06's gap may be too wide as well as too narrow, and the levels' depths err with it. The edges' error also passes into the formation energies of charged states, and of those with a shallow or localised carrier.", "At one or more charges, the potentials at the distant atoms, on which the correction for the supercell's size is aligned, disagree among themselves. So that correction is unusually uncertain there, and the values that it's likeliest to spoil aren't given.", "The remaining notes are on the crystal's structure and ground state.", "The crystal lies 9 meV per atom above another structure of this formula, a measured one (COD 9009746) in space group P2_1/c."]}, "run_times": {"this_property": ["Our DFT code, r²SCAN single point (22 atoms, 40 k-points): 23 s on 4 vCPUs (Intel Xeon).", "Our DFT code, HSE06 single point with band energies (22 atoms, 24 k-points, bands at 5 k-points): 97 s on 16 vCPUs (AMD EPYC).", "Our DFT code, r²SCAN single point with band energies (22 atoms, 84 k-points, bands at 4 k-points): 7 s on 16 vCPUs (AMD EPYC).", "Our DFT code, r²SCAN DFPT Γ-point phonons, permittivity and Born charges with their ground state (22 atoms, 40 k-points, further k-points of its own for the field's response): 5 s on one H100 GPU.", "pydefect, finite-size charge corrections, 143 runs: 2 to 5 s each on 4 vCPUs, summing to 6.0 min.", "Its runs, timed or not, include those on the perfect crystal, and any on an element, but not those behind its hull of competing phases."]}}